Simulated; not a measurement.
{"material": "amorphous Y₀.₉Al₀.₁O₁.₅ on Si", "family": "amorphous insulators on silicon, germanium and other cubic channels", "design": {"channel": "Si", "host": "Y", "guest": "Al", "share": 0.1, "nitrogen": 0}, "what": "one periodic stack of amorphous Y₀.₉Al₀.₁O₁.₅ and Si(001), with two interfaces", "formula": "Al4Y40O82Si88", "method": "A stack is periodic, with two abrupt interfaces on Si(001), and has no native oxide, interlayer, hydrogen or fixed charge. The insulator has just enough extra anions to take the electrons of the faces' cut bonds. The insulator was melted and quenched between the faces by the learned potential PET-MAD, with every mass set to 25 u, under restraints that keep the channel whole, its back bonds free of anions, the anions apart and the film unpolarised. Then r²SCAN relaxed it for up to about eight steps at one k-point, with the channel's inner planes held, and lined up the two sides by the potentials at their atoms. The insulator's edges are medians over 6 cells of the glass alone, which PET-MAD quenched and r²SCAN relaxed. They are from PBE0 with 1/ε∞ of exact exchange, in one snapshot of PET-MAD's zero-point and 300 K vibrations. The channel's edges are HSE06's at r²SCAN's lattice, with the valence edge raised as spin–orbit coupling raises r²SCAN's. The code is our DFT code, but for the channel's lattice and spin–orbit shift and the glass's ε∞, which are VASP's.", "check_against_measurements": {"summary": "This method failed its check, against internal photoemission from one group on 12 channels and photoemission from seven groups on silicon. Between channels, a change in the insulator's conduction edge over the channel's valence edge was 0.68 eV off (root mean square), where 0.5 was allowed and predicting no change gives 0.70. A change of insulator was 0.69 eV off for electrons, against 0.64, and 0.87 for holes, against 0.92. Without silica, both were about twice as far off as predicting no change. Against internal photoemission, the conduction edges of insulators other than silica lay 0.5 eV too low on silicon, on average, and 0.5 eV too high on germanium. Barriers for holes were 0.7 eV too high on average, and Al₂O₃'s and HfO₂'s on silicon 0.9 to 2.3 eV too high. Nine of the alloy channels weren't compared, SiGe among them. The channel's gap, which the barrier for electrons subtracts, is unchecked, as are the density, the permittivity and the bonds.", "properties": {}}, "caveats": ["The potential feels no long-range field, and it sets where the ions near the interface end up, and so the interface's dipole. Melting eight pairs again in r²SCAN moved their mean barriers by up to 0.7 eV, and the standard errors leave that out.", "A stack has a gap if r²SCAN gives it over 0.3 eV at its one k-point. The others are averaged in, and the mean is unsound if they are the majority.", "By our own rule, a cell is partly crystallised if its cations' strongest Bragg peak is over half a perfect crystal's. Glassy ones have 0.15 to 0.4 of it, and some lie between.", "The hybrid's gaps of these glasses can miss those of real films by about 2 eV either way. Silica's is 9.9 eV against a measured 8.9 (Afanas'ev and Stesmans, 2000)."], "against_photoemission": "This very pair wasn't compared. In the check's Y₂O₃ on Si, the insulator's conduction edge over the channel's valence edge is 0.13 eV below the median of 2 series of measurements (whose values span 0.4 eV), and the barrier for holes is 0.14 eV below the median of 2 series of measurements (whose values span 0.8 eV). This design may miss by another amount.", "this_stack": {"electron_barrier_ev": 1.768, "hole_barrier_ev": 2.959, "r2scan_gap_at_one_k_point_ev": 1.219}, "mean_of_all_stacks": {"electron_barrier_ev": 1.835, "hole_barrier_ev": 2.892, "percent_with_a_gap": 100.0}, "partly_crystallised": false, "strongest_bragg_peak_of_the_cations": 0.35, "mean_atom_of_the_channel_faces": {"bonds_to_insulator_anions": 2.0, "bonds_to_insulator_cations": 0.0, "bonds_along_the_face": 0.0, "share_with_under_four_bonds": 0.0}, "largest_force_left_ev_angstrom": 0.072, "quench_ps": 14.1, "structure_from_learned_potential": {"lattice_angstrom": [[10.88, 0.0, 0.0], [0.0, 10.88, 0.0], [0.0, 0.0, 31.31]], "sites_fractional": [["Si", 0.0251, 0.0272, 0.4346], ["Si", 0.2373, 0.2296, 0.4417], ["Si", 0.9668, 0.479, 0.4376], ["Si", 0.2701, 0.7599, 0.4302], ["Si", 0.4711, 0.9721, 0.4332], ["Si", 0.7724, 0.2597, 0.4356], ["Si", 0.523, 0.5193, 0.4356], ["Si", 0.7313, 0.7276, 0.436], ["Si", 0.127, 0.3766, 0.3979], ["Si", 0.37, 0.124, 0.3925], ["Si", 0.1246, 0.8756, 0.3912], ["Si", 0.3842, 0.6231, 0.3893], ["Si", 0.6264, 0.3702, 0.3933], ["Si", 0.8811, 0.1264, 0.3906], ["Si", 0.6241, 0.8713, 0.3926], ["Si", 0.8714, 0.622, 0.3911], ["Si", 0.0054, 0.2552, 0.3487], ["Si", 0.2493, 0.0001, 0.3473], ["Si", 0.9983, 0.749, 0.3482], ["Si", 0.2487, 0.498, 0.3498], ["Si", 0.4987, 0.2486, 0.349], ["Si", 0.7503, 0.9996, 0.3492], ["Si", 0.5028, 0.7516, 0.3463], ["Si", 0.7471, 0.4971, 0.3476], ["Si", 0.125, 0.125, 0.304], ["Si", 0.375, 0.375, 0.304], ["Si", 0.125, 0.625, 0.304], ["Si", 0.375, 0.875, 0.304], ["Si", 0.625, 0.125, 0.304], ["Si", 0.875, 0.375, 0.304], ["Si", 0.625, 0.625, 0.304], ["Si", 0.875, 0.875, 0.304], ["Si", 0.0, 0.0, 0.2606], ["Si", 0.25, 0.25, 0.2606], ["Si", 0.0, 0.5, 0.2606], ["Si", 0.25, 0.75, 0.2606], ["Si", 0.5, 0.0, 0.2606], ["Si", 0.75, 0.25, 0.2606], ["Si", 0.5, 0.5, 0.2606], ["Si", 0.75, 0.75, 0.2606], ["Si", 0.125, 0.375, 0.2172], ["Si", 0.375, 0.125, 0.2172], ["Si", 0.125, 0.875, 0.2172], ["Si", 0.375, 0.625, 0.2172], ["Si", 0.625, 0.375, 0.2172], ["Si", 0.875, 0.125, 0.2172], ["Si", 0.625, 0.875, 0.2172], ["Si", 0.875, 0.625, 0.2172], ["Si", 0.0, 0.25, 0.1737], ["Si", 0.25, 0.0, 0.1737], ["Si", 0.0, 0.75, 0.1737], ["Si", 0.25, 0.5, 0.1737], ["Si", 0.5, 0.25, 0.1737], ["Si", 0.75, 0.0, 0.1737], ["Si", 0.5, 0.75, 0.1737], ["Si", 0.75, 0.5, 0.1737], ["Si", 0.125, 0.125, 0.1303], ["Si", 0.375, 0.375, 0.1303], ["Si", 0.125, 0.625, 0.1303], ["Si", 0.375, 0.875, 0.1303], ["Si", 0.625, 0.125, 0.1303], ["Si", 0.875, 0.375, 0.1303], ["Si", 0.625, 0.625, 0.1303], ["Si", 0.875, 0.875, 0.1303], ["Si", 0.0042, 0.0014, 0.0869], ["Si", 0.2468, 0.2515, 0.0866], ["Si", 0.0015, 0.5012, 0.0842], ["Si", 0.2466, 0.7534, 0.0863], ["Si", 0.5039, 0.0015, 0.0871], ["Si", 0.7432, 0.2552, 0.0852], ["Si", 0.5026, 0.5026, 0.0852], ["Si", 0.7581, 0.7414, 0.0849], ["Si", 0.122, 0.3699, 0.0404], ["Si", 0.3852, 0.1388, 0.0448], ["Si", 0.1339, 0.8872, 0.0403], ["Si", 0.373, 0.6296, 0.044], ["Si", 0.6297, 0.3885, 0.0367], ["Si", 0.8763, 0.1278, 0.0463], ["Si", 0.6291, 0.8701, 0.0454], ["Si", 0.891, 0.6289, 0.0352], ["Si", 0.978, 0.2541, 0.9964], ["Si", 0.2875, 0.9991, 0.0001], ["Si", 0.9963, 0.7929, 0.9918], ["Si", 0.2579, 0.4943, 0.0012], ["Si", 0.4713, 0.2892, 0.9969], ["Si", 0.7734, 0.9813, 0.0056], ["Si", 0.4834, 0.7711, 0.0016], ["Si", 0.7863, 0.482, 0.9907], ["Y", 0.1459, 0.64, 0.901], ["Y", 0.5041, 0.9977, 0.731], ["O", 0.4001, 0.4723, 0.5793], ["O", 0.398, 0.6829, 0.6464], ["O", 0.477, 0.7637, 0.8165], ["O", 0.982, 0.2551, 0.5642], ["O", 0.9857, 0.5631, 0.8647], ["O", 0.1305, 0.7069, 0.6356], ["O", 0.3992, 0.8977, 0.988], ["O", 0.5156, 0.0218, 0.4796], ["Y", 0.2968, 0.2769, 0.9142], ["Y", 0.5233, 0.0284, 0.9375], ["O", 0.3166, 0.6572, 0.8671], ["Y", 0.5044, 0.7031, 0.8891], ["O", 0.5814, 0.0909, 0.5551], ["O", 0.8461, 0.021, 0.5541], ["Y", 0.7772, 0.5654, 0.8761], ["O", 0.1942, 0.5631, 0.9624], ["O", 0.8729, 0.3654, 0.45], ["O", 0.2057, 0.6039, 0.7882], ["O", 0.3213, 0.0998, 0.5523], ["Al", 0.4503, 0.0852, 0.59], ["O", 0.4777, 0.1983, 0.7151], ["O", 0.6897, 0.7429, 0.8592], ["O", 0.6984, 0.852, 0.5894], ["O", 0.6955, 0.0141, 0.6857], ["O", 0.103, 0.8585, 0.7022], ["Y", 0.3158, 0.2473, 0.6762], ["O", 0.7904, 0.5449, 0.8042], ["O", 0.0547, 0.9272, 0.5996], ["O", 0.2156, 0.6903, 0.4722], ["Y", 0.9857, 0.4941, 0.5548], ["O", 0.6733, 0.2653, 0.795], ["O", 0.3992, 0.8238, 0.7201], ["O", 0.925, 0.4733, 0.6233], ["O", 0.2678, 0.0633, 0.9527], ["O", 0.9081, 0.0561, 0.7585], ["Y", 0.0394, 0.0494, 0.5413], ["O", 0.4381, 0.0311, 0.7967], ["O", 0.8818, 0.768, 0.6673], ["Y", 0.799, 0.8757, 0.7281], ["Y", 0.2861, 0.861, 0.6632], ["O", 0.421, 0.9336, 0.6076], ["O", 0.5671, 0.5061, 0.8633], ["O", 0.2757, 0.7285, 0.5684], ["O", 0.9193, 0.1019, 0.6599], ["Y", 0.6759, 0.9164, 0.5255], ["O", 0.6747, 0.6924, 0.7173], ["O", 0.9385, 0.0316, 0.8738], ["Y", 0.8254, 0.1441, 0.9124], ["O", 0.1881, 0.3366, 0.6235], ["O", 0.3111, 0.4692, 0.6905], ["O", 0.7168, 0.1982, 0.4787], ["Y", 0.3437, 0.9025, 0.5297], ["O", 0.8797, 0.8893, 0.9862], ["O", 0.128, 0.1267, 0.4549], ["Y", 0.7698, 0.2087, 0.5583], ["O", 0.0195, 0.5911, 0.7161], ["Y", 0.4725, 0.6212, 0.707], ["Y", 0.1649, 0.4406, 0.7402], ["Al", 0.1187, 0.7838, 0.58], ["O", 0.4277, 0.2303, 0.6151], ["O", 0.3617, 0.8718, 0.4497], ["Al", 0.7644, 0.1572, 0.6729], ["O", 0.4597, 0.4693, 0.4787], ["O", 0.0068, 0.1774, 0.9523], ["O", 0.5981, 0.4639, 0.681], ["Y", 0.3354, 0.5842, 0.522], ["O", 0.7523, 0.5354, 0.945], ["O", 0.2891, 0.3392, 0.7815], ["Y", 0.583, 0.3476, 0.7382], ["Y", 0.6139, 0.3033, 0.8582], ["O", 0.491, 0.2291, 0.9492], ["O", 0.1435, 0.8815, 0.526], ["O", 0.6413, 0.106, 0.8821], ["O", 0.0609, 0.7946, 0.9445], ["O", 0.9666, 0.9689, 0.4773], ["Y", 0.5737, 0.3986, 0.6104], ["Y", 0.2867, 0.7862, 0.8083], ["O", 0.0093, 0.3801, 0.7912], ["Y", 0.9963, 0.2934, 0.64], ["Y", 0.9973, 0.9486, 0.8125], ["Y", 0.5355, 0.7439, 0.5978], ["O", 0.3078, 0.2677, 0.4853], ["O", 0.5017, 0.5212, 0.7695], ["Y", 0.0866, 0.0577, 0.7149], ["O", 0.1075, 0.2664, 0.7032], ["O", 0.6297, 0.6211, 0.4475], ["Y", 0.8588, 0.2481, 0.7718], ["O", 0.7119, 0.047, 0.9639], ["O", 0.2716, 0.0542, 0.6836], ["Y", 0.5221, 0.231, 0.5], ["O", 0.8748, 0.3584, 0.9817], ["O", 0.206, 0.43, 0.8824], ["O", 0.6588, 0.5863, 0.6101], ["O", 0.178, 0.4795, 0.5481], ["Y", 0.3624, 0.4821, 0.8268], ["O", 0.1729, 0.1688, 0.8723], ["O", 0.1578, 0.031, 0.7811], ["O", 0.3559, 0.3851, 0.9817], ["Y", 0.0106, 0.7606, 0.4898], ["Y", 0.7753, 0.5796, 0.6645], ["Y", 0.6426, 0.6731, 0.79], ["Y", 0.2588, 0.5477, 0.6262], ["Y", 0.2757, 0.3021, 0.5643], ["O", 0.6219, 0.3376, 0.5459], ["Y", 0.0309, 0.3597, 0.8596], ["O", 0.4117, 0.2813, 0.8582], ["O", 0.5324, 0.7174, 0.9579], ["O", 0.7911, 0.7846, 0.4793], ["Y", 0.8597, 0.9266, 0.6207], ["Y", 0.584, 0.9463, 0.835], ["O", 0.1431, 0.858, 0.8558], ["Al", 0.0349, 0.7234, 0.6826], ["O", 0.9117, 0.7924, 0.781], ["O", 0.8283, 0.3187, 0.8759], ["O", 0.4699, 0.9068, 0.8904], ["O", 0.0008, 0.6957, 0.5548], ["Y", 0.9734, 0.6053, 0.7896], ["O", 0.7762, 0.2769, 0.7115], ["O", 0.7313, 0.2409, 0.6252], ["O", 0.9858, 0.5497, 0.4827], ["Y", 0.2919, 0.1601, 0.8113], ["O", 0.6514, 0.9029, 0.7708], ["O", 0.5063, 0.782, 0.5301], ["Y", 0.1118, 0.9947, 0.9081]]}, "structure_after_r2scan": {"lattice_angstrom": [[10.88, 0.0, 0.0], [0.0, 10.88, 0.0], [0.0, 0.0, 31.31]], "sites_fractional": [["Si", 0.0211, 0.0257, 0.4349], ["Si", 0.2339, 0.2272, 0.441], ["Si", 0.965, 0.4757, 0.4373], ["Si", 0.266, 0.7604, 0.4308], ["Si", 0.4729, 0.963, 0.4331], ["Si", 0.7658, 0.2617, 0.437], ["Si", 0.517, 0.5221, 0.4356], ["Si", 0.7297, 0.7231, 0.4354], ["Si", 0.1249, 0.3742, 0.3977], ["Si", 0.3723, 0.1219, 0.3938], ["Si", 0.1213, 0.8751, 0.3914], ["Si", 0.3798, 0.624, 0.3892], ["Si", 0.6221, 0.3718, 0.3941], ["Si", 0.876, 0.1271, 0.392], ["Si", 0.6243, 0.867, 0.3917], ["Si", 0.8709, 0.6191, 0.3909], ["Si", 0.0025, 0.2529, 0.3489], ["Si", 0.2494, 0.9991, 0.3478], ["Si", 0.997, 0.7476, 0.3481], ["Si", 0.2469, 0.4969, 0.3495], ["Si", 0.4983, 0.248, 0.3492], ["Si", 0.7496, 0.9992, 0.3491], ["Si", 0.5007, 0.7495, 0.3459], ["Si", 0.745, 0.4955, 0.3476], ["Si", 0.125, 0.125, 0.304], ["Si", 0.375, 0.375, 0.304], ["Si", 0.125, 0.625, 0.304], ["Si", 0.375, 0.875, 0.304], ["Si", 0.625, 0.125, 0.304], ["Si", 0.875, 0.375, 0.304], ["Si", 0.625, 0.625, 0.304], ["Si", 0.875, 0.875, 0.304], ["Si", 0.0, 0.0, 0.2606], ["Si", 0.25, 0.25, 0.2606], ["Si", 0.0, 0.5, 0.2606], ["Si", 0.25, 0.75, 0.2606], ["Si", 0.5, 0.0, 0.2606], ["Si", 0.75, 0.25, 0.2606], ["Si", 0.5, 0.5, 0.2606], ["Si", 0.75, 0.75, 0.2606], ["Si", 0.125, 0.375, 0.2172], ["Si", 0.375, 0.125, 0.2172], ["Si", 0.125, 0.875, 0.2172], ["Si", 0.375, 0.625, 0.2172], ["Si", 0.625, 0.375, 0.2172], ["Si", 0.875, 0.125, 0.2172], ["Si", 0.625, 0.875, 0.2172], ["Si", 0.875, 0.625, 0.2172], ["Si", 0.0, 0.25, 0.1737], ["Si", 0.25, 0.0, 0.1737], ["Si", 0.0, 0.75, 0.1737], ["Si", 0.25, 0.5, 0.1737], ["Si", 0.5, 0.25, 0.1737], ["Si", 0.75, 0.0, 0.1737], ["Si", 0.5, 0.75, 0.1737], ["Si", 0.75, 0.5, 0.1737], ["Si", 0.125, 0.125, 0.1303], ["Si", 0.375, 0.375, 0.1303], ["Si", 0.125, 0.625, 0.1303], ["Si", 0.375, 0.875, 0.1303], ["Si", 0.625, 0.125, 0.1303], ["Si", 0.875, 0.375, 0.1303], ["Si", 0.625, 0.625, 0.1303], ["Si", 0.875, 0.875, 0.1303], ["Si", 0.0029, 0.0014, 0.087], ["Si", 0.2467, 0.251, 0.0868], ["Si", 0.0004, 0.5007, 0.0842], ["Si", 0.2464, 0.7523, 0.0864], ["Si", 0.5032, 0.0012, 0.0872], ["Si", 0.7426, 0.2545, 0.0853], ["Si", 0.5017, 0.5014, 0.0855], ["Si", 0.7575, 0.7417, 0.0854], ["Si", 0.1186, 0.3659, 0.0408], ["Si", 0.3815, 0.1349, 0.0446], ["Si", 0.1297, 0.8838, 0.0408], ["Si", 0.3702, 0.6253, 0.0442], ["Si", 0.6255, 0.3845, 0.0367], ["Si", 0.8726, 0.125, 0.0461], ["Si", 0.6257, 0.8671, 0.046], ["Si", 0.887, 0.6284, 0.0356], ["Si", 0.972, 0.2528, 0.9965], ["Si", 0.2813, 0.9943, 0.0009], ["Si", 0.9919, 0.79, 0.9926], ["Si", 0.2551, 0.4887, 0.0019], ["Si", 0.4673, 0.2827, 0.9965], ["Si", 0.7691, 0.9774, 0.0061], ["Si", 0.4797, 0.7674, 0.0026], ["Si", 0.7806, 0.4814, 0.9924], ["Y", 0.1356, 0.6258, 0.9011], ["Y", 0.4572, 0.9838, 0.7349], ["O", 0.3945, 0.4745, 0.5831], ["O", 0.3818, 0.6762, 0.6495], ["O", 0.4675, 0.7471, 0.8177], ["O", 0.9622, 0.2457, 0.5636], ["O", 0.9724, 0.5509, 0.8651], ["O", 0.1129, 0.6985, 0.6384], ["O", 0.3929, 0.8923, 0.9894], ["O", 0.526, 0.9997, 0.4801], ["Y", 0.2825, 0.2646, 0.9154], ["Y", 0.5158, 0.0174, 0.9379], ["O", 0.3052, 0.6437, 0.8675], ["Y", 0.4909, 0.6909, 0.8903], ["O", 0.5831, 0.0687, 0.5577], ["O", 0.8298, 0.0093, 0.5556], ["Y", 0.7644, 0.5585, 0.8772], ["O", 0.1917, 0.5569, 0.9627], ["O", 0.8687, 0.3655, 0.4518], ["O", 0.1881, 0.5913, 0.7888], ["O", 0.3417, 0.1011, 0.5476], ["Al", 0.4504, 0.0741, 0.591], ["O", 0.4485, 0.1848, 0.7226], ["O", 0.6768, 0.7344, 0.8595], ["O", 0.6848, 0.83, 0.59], ["O", 0.7018, 0.9981, 0.6774], ["O", 0.0809, 0.8493, 0.7046], ["Y", 0.3, 0.2344, 0.6767], ["O", 0.7763, 0.5292, 0.8055], ["O", 0.0372, 0.9196, 0.6028], ["O", 0.2139, 0.6967, 0.4745], ["Y", 0.9796, 0.4874, 0.5538], ["O", 0.6499, 0.2515, 0.7982], ["O", 0.3616, 0.801, 0.727], ["O", 0.9209, 0.4673, 0.6229], ["O", 0.2578, 0.0539, 0.9528], ["O", 0.8852, 0.0432, 0.7592], ["Y", 0.0193, 0.0432, 0.5438], ["O", 0.3988, 0.9972, 0.8004], ["O", 0.8615, 0.7559, 0.6691], ["Y", 0.7732, 0.8671, 0.7288], ["Y", 0.2629, 0.8452, 0.6653], ["O", 0.4044, 0.9242, 0.6067], ["O", 0.5584, 0.4952, 0.866], ["O", 0.2577, 0.7222, 0.5726], ["O", 0.9154, 0.1019, 0.6604], ["Y", 0.6698, 0.8974, 0.5268], ["O", 0.6542, 0.68, 0.7193], ["O", 0.9316, 0.0146, 0.8741], ["Y", 0.8187, 0.128, 0.912], ["O", 0.1837, 0.3184, 0.6209], ["O", 0.2939, 0.4572, 0.6909], ["O", 0.7079, 0.2023, 0.4803], ["Y", 0.3314, 0.8925, 0.5332], ["O", 0.8768, 0.8882, 0.9857], ["O", 0.1248, 0.125, 0.4543], ["Y", 0.7505, 0.1991, 0.5578], ["O", 0.9983, 0.5799, 0.7173], ["Y", 0.4507, 0.6039, 0.7093], ["Y", 0.1461, 0.4278, 0.7408], ["Al", 0.102, 0.7784, 0.5824], ["O", 0.4235, 0.2146, 0.6188], ["O", 0.358, 0.8715, 0.4497], ["Al", 0.7595, 0.1501, 0.6725], ["O", 0.447, 0.4806, 0.4783], ["O", 0.9972, 0.1805, 0.9512], ["O", 0.581, 0.4497, 0.6839], ["Y", 0.3323, 0.5863, 0.5231], ["O", 0.7458, 0.531, 0.9461], ["O", 0.2657, 0.3306, 0.7842], ["Y", 0.5645, 0.3315, 0.7408], ["Y", 0.5993, 0.2908, 0.862], ["O", 0.4856, 0.2216, 0.9486], ["O", 0.1324, 0.8799, 0.53], ["O", 0.6316, 0.0893, 0.8821], ["O", 0.0555, 0.7862, 0.9449], ["O", 0.9631, 0.9665, 0.4778], ["Y", 0.5625, 0.3864, 0.6137], ["Y", 0.2796, 0.7765, 0.8052], ["O", 0.9905, 0.3666, 0.7912], ["Y", 0.989, 0.2848, 0.6365], ["Y", 0.9809, 0.9348, 0.8116], ["Y", 0.5193, 0.7259, 0.5996], ["O", 0.3025, 0.2667, 0.485], ["O", 0.4855, 0.5054, 0.7718], ["Y", 0.0663, 0.0516, 0.7149], ["O", 0.0997, 0.2561, 0.7015], ["O", 0.6271, 0.6196, 0.4484], ["Y", 0.8359, 0.234, 0.7758], ["O", 0.7043, 0.0414, 0.9646], ["O", 0.263, 0.0367, 0.6881], ["Y", 0.5042, 0.1984, 0.5006], ["O", 0.873, 0.3618, 0.9842], ["O", 0.1909, 0.4186, 0.8842], ["O", 0.6464, 0.5723, 0.6132], ["O", 0.173, 0.4735, 0.5511], ["Y", 0.3452, 0.47, 0.8279], ["O", 0.1615, 0.1569, 0.873], ["O", 0.1314, 0.0357, 0.7812], ["O", 0.3521, 0.3789, 0.9822], ["Y", 0.0069, 0.7574, 0.4904], ["Y", 0.7621, 0.5673, 0.6671], ["Y", 0.6285, 0.6535, 0.7909], ["Y", 0.242, 0.5396, 0.6261], ["Y", 0.2856, 0.3017, 0.5635], ["O", 0.5837, 0.3124, 0.5486], ["Y", 0.017, 0.349, 0.8598], ["O", 0.397, 0.271, 0.8591], ["O", 0.5281, 0.7166, 0.9582], ["O", 0.7885, 0.7781, 0.4795], ["Y", 0.8367, 0.9174, 0.6232], ["Y", 0.5673, 0.9311, 0.8352], ["O", 0.1322, 0.847, 0.8529], ["Al", 0.0141, 0.7139, 0.6846], ["O", 0.8861, 0.7792, 0.7817], ["O", 0.8172, 0.3006, 0.8751], ["O", 0.4565, 0.895, 0.8916], ["O", 0.9896, 0.6892, 0.555], ["Y", 0.9583, 0.5947, 0.7904], ["O", 0.7533, 0.2581, 0.7149], ["O", 0.726, 0.2403, 0.626], ["O", 0.9889, 0.5469, 0.4822], ["Y", 0.2719, 0.1501, 0.8124], ["O", 0.6212, 0.9068, 0.7681], ["O", 0.4813, 0.7559, 0.5319], ["Y", 0.107, 0.9767, 0.9065]]}, "definitions": "The barrier for holes is the channel's valence edge less the insulator's, and that for electrons is the insulator's conduction edge less the channel's. By our own rule, the glass's valence edge passes over one filled level for every 20 anions, which in oxides usually puts it 0.2 to 0.7 eV under the highest, and with nitrogen can put it further. Its conduction edge passes over up to as many empty levels that are spread over fewer than ten atoms.", "run_times": ["r²SCAN and HSE06 on the channel's crystal in our DFT code (8 atoms): 26 s on 16 vCPUs (Intel Xeon).", "melt, quench and vibrations of the glass with PET-MAD, 6 runs (100 atoms): 1,407 to 1,757 s each on 4 vCPUs (AMD EPYC).", "r²SCAN relaxation of the glass in our DFT code, 6 runs (100 atoms): 154 to 314 s each on 16 vCPUs (AMD EPYC).", "levels of the glass in our DFT code, once with HSE06 and twice with dielectric-dependent PBE0, 6 runs (100 atoms): 286 to 358 s each on 16 vCPUs (AMD EPYC, Intel Xeon).", "melt and quench of the insulator on the channel with PET-MAD, 10 runs (214 atoms): 982 to 1,627 s each on 16 vCPUs (AMD EPYC).", "r²SCAN relaxation of the stack in our DFT code, 10 runs (214 atoms): 129 to 300 s each on 16 vCPUs (AMD EPYC, Intel Xeon)."]}